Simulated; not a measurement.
{"material": "amorphous Al₂O₃", "defect": "Sb in place of Al", "method": "These results are calculated by density functional theory, in the hybrid HSE06 unless a key names another functional. The film is modelled by 6 periodic cells, with no surface, which were chosen from 8 for a low energy and a wide gap. First the learned potential PET-MAD-S 1.6 quenched them from the melt at about 60 K/ps, with springs to keep hot anions from pairing. r²SCAN then aged each by keeping whichever of over 100 local disturbances lowered it, and r²SCAN+rVV10 relaxed it to zero stress. Plain r²SCAN then relaxed its atoms once more. Each site is a random Al atom of a cell. The film only relaxes about the defect, and isn't melted or annealed with it, so an impurity that was there during growth may be bonded otherwise. Our plane-wave PAW DFT code relaxed each charge at fixed volume and spin, first in r²SCAN (500 eV) from distorted starts and from the neighbouring charges' structures, and then in HSE06 (450 eV) from the best of those, at the k-point (¼, ¼, ¼), with Γ too for the band edges. Spin–orbit coupling and zero-point motion are left out. Charged cells have Kumagai and Oba's correction, and vertical levels that of Gake et al., both in our own code, with the film's dielectric constants from perturbation theory in r²SCAN, at Γ in one to three of its cells.", "known_error": "In our tests, mostly on vacancies, H and main-group guests in oxides and nitrides, a site's thermodynamic level in HSE06 moved by 0.05 eV in VASP at the same structures (root mean square), by 0.2 in a cell four times as large, and by 0.2 with 60% more starts, which moved a mean of six sites by 0.1. Most hardly moved, and a few by 1 eV or more. Those starts moved HSE06's vertical levels by 0.4 eV, and formation energies in both HSE06 and r²SCAN by 0.2, apart from two sites in Si₃N₄. Where we compared them, HSE06's gaps of such cells lay from about 1.5 eV under measured ones (SiO₂ and AlN) to about 1 over (Nb₂O₅), so whether a level near an edge is in a real film's gap isn't settled.", "check_against_measurements": "In HSE06, eleven vertical levels in amorphous oxides were 0.9 eV from measured absorption, photoemission and detrapping energies (root mean square), which misses our bar of 0.6, though an absorption also has the attraction that these leave out. The error in a change was 1.2 eV, against 2.1 for predicting none. HSE06's thermodynamic levels in two silicate glasses failed against redox potentials in melts: under 80% of pairs were in order, and changes were worse than predicting none. A melt compensates each charge and these cells don't, and the errors follow the defect's charge, by about 1 eV for each unit.", "definitions": "A level is the Fermi level at which two relaxed charges are equal in energy, whatever barrier lies between them. A vertical level keeps the atoms of its first charge, and has no attraction between electron and hole. Each method's edges are its own highest filled and lowest empty levels of the same cell with nothing added. They can be tail states, and they and the film's own traps can lie on the miscoordinated atoms that a fast quench leaves. U is the level at which a charge gains an electron less that at which it loses one. It is given only at sites where every carrier is on or beside the defect, and the spin on the Sb changes in both steps with no bond between anions made or broken, so its mean needn't be the difference of the mean levels. A carrier counts as spread if under about half of it lies in a sphere of 15 atoms' volume. So small a cell can't hold a shallow, hydrogen-like state. A state with no unpaired electron is spin-restricted. Each method has its own state of each charge, which is the lowest that it found, except that one with a spread carrier has to be 0.7 eV lower to count, and one with a carrier trapped elsewhere 0.5 eV. Charges that weren't tried can be lower, as the film itself can trap further carriers. A bond is any contact within 0.45 Å of the covalent radii's sum that no third atom bridges at over 80°. Formation energies have the Fermi level at the method's own valence edge, and exchange atoms with rhombohedral Sb and fcc Al. They leave out what the glass itself gained, where undoing the defect shows a gain. If the Sb held all the change, its formal valence would be the charge plus 3. An atom's spin or share is that in its Voronoi cell.", "charges_tried": ["+2", "+1", "0", "−1"], "site": "3 of 6", "place_angstrom": [6.64, 3.49, 2.89], "bonds_of_the_Al_that_was_there_in_r2scan": "O at 1.74, O at 1.77, O at 1.78, O at 1.80 Å", "the_host_cells_atoms_by_number_of_bonds_in_r2scan": {"Al": {"4": 24, "5": 19, "6": 1}, "O": {"2": 4, "3": 59, "4": 3}}, "structure_before_relaxing_made_from_the_r2scan_host": {"lattice_angstrom": [[10.36, -0.039, 0.271], [-0.034, 10.699, -0.003], [0.277, 0.0, 10.578]], "positions_angstrom": {"Al1": [4.87, 0.6, 7.61], "Al2": [2.27, 4.06, 1.76], "Al3": [3.29, 3.56, 9.6], "Al4": [0.26, 8.84, 6.88], "Al5": [3.86, 2.22, 3.16], "Al6": [3.17, 7.87, 3.93], "Al7": [5.97, -0.2, 2.23], "Al8": [10.06, 8.43, 10.14], "Al9": [8.07, 2.17, 9.55], "Al10": [4.71, -0.04, 4.65], "Al11": [8.14, 10.13, 8.16], "Al12": [0.46, 6.26, 5.13], "Al13": [3.46, 5.35, 4.43], "Al14": [5.37, 5.02, 0.51], "Al15": [1.55, 4.8, 7.58], "Al16": [7.13, 4.72, 5.48], "Al17": [10.1, 0.79, 10.67], "Al18": [1.89, 7.46, 0.78], "Al19": [8.29, 7.27, 4.02], "Al20": [7.85, 9.95, 4.78], "Al21": [5.95, 6.98, 3.01], "Al22": [2.87, 0.37, 9.79], "Al23": [0.23, 5.87, 2.11], "Al24": [1.54, 1.74, 7.71], "Al25": [4.91, 2.13, 0.48], "Al26": [2.73, 7.64, 8.69], "Al27": [7.89, 6.03, 0.9], "Al28": [6.01, 8.45, 6.64], "Al29": [8.56, 1.35, 2.71], "Al30": [9.77, 3.57, 4.16], "Al31": [2.48, 9.98, 6.29], "Al32": [5.62, 10.11, 9.77], "Al33": [0.95, 1.42, 2.79], "Al34": [4.57, 7.96, 0.97], "Al35": [2.71, 10.08, 2.18], "Al36": [9.54, 3.67, 7.27], "Al37": [4.51, 5.61, 7.4], "Al38": [10.14, 9.27, 2.44], "Al39": [4.81, 3.06, 5.75], "Al40": [7.15, 7.49, 9.43], "Al41": [9.93, 0.85, 5.75], "Al42": [10.46, 4.06, 10.46], "Al43": [6.22, 3.58, 8.28], "O44": [9.73, 6.1, 3.99], "O45": [8.01, 3.18, 8.09], "O46": [0.76, 10.31, 5.93], "O47": [9.71, 9.16, 8.56], "O48": [5.12, 10.07, 6.33], "O49": [7.03, 6.0, 4.34], "O50": [5.39, 2.39, 2.24], "O51": [5.5, 8.72, 2.36], "O52": [8.98, 8.91, 3.73], "O53": [2.1, 6.56, 4.51], "O54": [1.24, 0.91, 9.28], "O55": [1.8, 3.81, 10.6], "O56": [6.08, 3.57, 4.6], "O57": [1.96, 5.85, 1.54], "O58": [8.75, 4.0, 5.64], "O59": [3.99, 3.88, 0.65], "O60": [2.33, 10.07, 0.54], "O61": [8.89, 0.64, 4.27], "O62": [9.52, 5.29, 1.0], "O63": [4.83, 7.33, 7.3], "O64": [8.72, 0.54, 9.47], "O65": [9.81, 9.76, 0.74], "O66": [3.24, 9.4, 4.8], "O67": [7.5, 0.5, 1.72], "O68": [6.82, 5.84, 10.0], "O69": [4.52, 6.76, 4.11], "O70": [0.61, 4.18, 2.72], "O71": [6.48, 0.24, 8.48], "O72": [6.27, 4.9, 6.99], "O73": [6.35, -0.06, 4.04], "O74": [3.4, 4.04, 3.31], "O75": [10.36, 2.04, 7.15], "O76": [5.26, 6.37, 12.15], "O77": [8.5, 10.51, 6.46], "O78": [2.94, 0.8, 7.09], "O79": [3.82, 1.87, 9.85], "O80": [7.62, 7.09, 2.31], "O81": [2.41, 2.12, 2.14], "O82": [4.13, 1.72, 4.85], "O83": [1.13, 10.33, 2.92], "O84": [2.72, 6.01, 7.96], "O85": [10.08, 7.45, 6.29], "O86": [6.79, 4.61, 1.56], "O87": [3.88, 4.59, 5.97], "O88": [6.04, 8.53, 10.32], "O89": [5.19, 0.34, 0.63], "O90": [4.09, 0.24, 2.92], "O91": [7.08, 8.35, 5.21], "O92": [0.41, 2.14, 4.32], "O93": [2.04, 8.68, 7.39], "O94": [2.98, 8.29, 2.2], "O95": [10.09, 1.34, 1.84], "O96": [8.33, 3.04, 3.17], "O97": [6.45, 2.78, 9.97], "O98": [4.09, 10.17, 8.88], "O99": [7.21, 8.49, 7.98], "O100": [10.36, 4.52, 8.72], "O101": [8.67, 7.4, 10.3], "O102": [3.35, 7.56, -0.3], "O103": [0.7, 4.76, 6.04], "O104": [5.34, 2.32, 7.24], "O105": [2.33, 3.29, 8.04], "O106": [1.25, 7.65, 9.76], "O107": [4.68, 4.48, 8.83], "O108": [9.48, 2.62, 10.47], "O109": [10.73, 7.66, 2.03], "Sb110": [6.64, 3.49, 2.89]}}, "gap_in_hse06_ev": 5.53, "gap_in_r2scan_ev": 4.41, "levels": [{"charges": "+2/+1", "above_valence_edge_in_hse06_ev": 2.15, "below_conduction_edge_in_hse06_ev": 3.38, "above_valence_edge_in_r2scan_ev": 1.18}, {"charges": "+1/0", "above_valence_edge_in_hse06_ev": 1.8, "below_conduction_edge_in_hse06_ev": 3.73, "above_valence_edge_in_r2scan_ev": 0.98}, {"charges": "0/−1", "above_valence_edge_in_hse06_ev": 4.98, "below_conduction_edge_in_hse06_ev": 0.55, "above_valence_edge_in_r2scan_ev": 4.04}, {"charges": "+2/0", "above_valence_edge_in_hse06_ev": 1.97, "below_conduction_edge_in_hse06_ev": 3.55, "above_valence_edge_in_r2scan_ev": 1.08}], "vertical_levels": [{"from_charge": "+2", "to_charge": "+1", "above_valence_edge_in_hse06_ev": 4.0, "below_conduction_edge_in_hse06_ev": 1.52}, {"from_charge": "+1", "to_charge": "+2", "above_valence_edge_in_hse06_ev": 0.3, "below_conduction_edge_in_hse06_ev": 5.22}, {"from_charge": "+1", "to_charge": "0", "above_valence_edge_in_hse06_ev": 3.7, "below_conduction_edge_in_hse06_ev": 1.83}, {"from_charge": "0", "to_charge": "+1", "above_valence_edge_in_hse06_ev": 0.13, "below_conduction_edge_in_hse06_ev": 5.39}, {"from_charge": "−1", "to_charge": "0", "above_valence_edge_in_hse06_ev": 2.98, "below_conduction_edge_in_hse06_ev": 2.55}], "u_by_charge_in_hse06_ev": {"+1": -0.35, "0": 3.18}, "states_in_hse06": [{"charge": "+2", "unpaired_electrons": 0, "lowest_of_the_charges_tried_at_fermi_levels": "below 1.97 eV", "formation_energy_in_r2scan_ev": 3.26, "correction_included_in_hse06_ev": 1.17, "bonds_of_the_added_Sb": "O at 1.84, O at 1.88, O at 1.97, O at 1.98, O at 2.04 Å", "unpaired_electrons_tried_in_either_method": [0], "starts": {"HSE06": 1, "r²SCAN": 11}, "largest_force_ev_per_angstrom": 0.036, "relaxed_positions_of_atoms_that_moved_over_0.15_angstrom": {"Al9": [7.87, 1.95, 9.61], "Al14": [5.14, 5.22, 0.24], "Al15": [1.52, 4.71, 7.4], "Al16": [7.31, 4.49, 5.78], "Al18": [1.72, 7.33, 0.75], "Al21": [5.7, 7.28, 2.61], "Al25": [4.84, 2.31, 0.56], "Al26": [2.47, 7.51, 8.65], "Al27": [7.8, 6.13, 0.82], "Al30": [10.42, 3.64, 4.74], "Al32": [5.67, 10.32, 9.78], "Al34": [4.23, 8.27, 0.72], "Al36": [9.4, 3.31, 7.54], "Al39": [4.72, 3.05, 5.87], "Al40": [7.04, 7.62, 9.42], "O45": [7.83, 2.94, 8.11], "O46": [0.74, 10.13, 5.83], "O49": [7.19, 5.46, 4.3], "O50": [5.39, 2.55, 2.39], "O51": [5.28, 8.93, 2.16], "O56": [6.22, 3.3, 4.94], "O58": [8.96, 3.85, 5.87], "O59": [3.89, 3.98, 0.72], "O60": [2.93, 9.96, 0.55], "O64": [8.72, 0.42, 9.56], "O69": [4.59, 6.78, 3.93], "O71": [6.58, 0.43, 8.49], "O72": [6.31, 4.88, 7.15], "O75": [10.39, 1.86, 7.22], "O76": [5.08, 6.63, 11.82], "O79": [3.76, 1.96, 9.98], "O80": [7.41, 7.04, 2.37], "O85": [10.17, 7.24, 6.52], "O86": [6.57, 4.78, 1.46], "O88": [5.88, 8.67, 10.2], "O89": [5.31, 0.59, 0.63], "O91": [7.09, 8.2, 5.15], "O92": [0.62, 2.0, 4.43], "O94": [2.82, 8.26, 2.22], "O97": [6.4, 2.9, 10.07], "O98": [4.18, 10.36, 8.85], "O100": [10.34, 4.43, 8.58], "O101": [8.51, 7.6, 10.41], "O102": [3.11, 7.51, -0.42], "O103": [1.0, 4.68, 5.69], "O104": [5.17, 2.39, 7.4], "O106": [1.04, 7.5, 9.73], "O107": [4.64, 4.63, 8.99], "O108": [9.4, 2.58, 10.32], "O109": [10.59, 7.59, 1.98], "Sb110": [6.66, 3.89, 3.11]}}, {"charge": "+1", "unpaired_electrons": 1, "carriers": "on or beside the defect", "formation_energy_in_r2scan_ev": 4.43, "correction_included_in_hse06_ev": 0.38, "bonds_of_the_added_Sb": "O at 1.88, O at 1.97, O at 2.07, O at 2.08, O at 2.31 Å", "atoms_with_most_spin": [{"atom": "Sb110", "spin": 0.38}, {"atom": "O86", "spin": 0.18, "from_the_added_atom_angstrom": 2.0, "bonds": "Al at 1.86, Al at 1.88, Sb at 1.97 Å"}, {"atom": "O49", "spin": 0.12, "from_the_added_atom_angstrom": 2.3, "bonds": "Al at 1.72, Al at 1.85, Sb at 2.31 Å"}, {"atom": "O56", "spin": 0.12, "from_the_added_atom_angstrom": 2.1, "bonds": "Al at 1.75, Al at 1.79, Sb at 2.07 Å"}], "unpaired_electrons_tried_in_either_method": [1], "starts": {"HSE06": 1, "r²SCAN": 12}, "largest_force_ev_per_angstrom": 0.047, "relaxed_positions_of_atoms_that_moved_over_0.15_angstrom": {"Al9": [7.91, 2.0, 9.69], "Al12": [0.61, 6.35, 5.08], "Al14": [5.27, 5.1, 0.23], "Al15": [1.56, 4.71, 7.4], "Al16": [7.35, 4.49, 5.8], "Al21": [5.83, 7.19, 2.7], "Al25": [4.81, 2.22, 0.57], "Al26": [2.57, 7.53, 8.67], "Al30": [10.42, 3.68, 4.72], "Al34": [4.43, 8.07, 0.78], "Al36": [9.42, 3.31, 7.55], "O45": [7.87, 2.92, 8.16], "O46": [0.75, 10.15, 5.86], "O49": [7.31, 5.62, 4.51], "O51": [5.44, 8.84, 2.16], "O53": [2.25, 6.66, 4.53], "O56": [6.31, 3.26, 5.01], "O58": [9.0, 3.85, 5.9], "O60": [2.49, 10.0, 0.53], "O68": [6.85, 5.91, 9.85], "O69": [4.65, 6.77, 3.98], "O72": [6.33, 4.84, 7.18], "O75": [10.4, 1.86, 7.2], "O76": [5.24, 6.48, 11.9], "O80": [7.52, 6.91, 2.39], "O85": [10.21, 7.25, 6.51], "O86": [6.78, 4.61, 1.23], "O88": [5.94, 8.6, 10.19], "O92": [0.59, 2.02, 4.42], "O100": [10.38, 4.43, 8.58], "O101": [8.58, 7.54, 10.39], "O102": [3.23, 7.51, -0.39], "O103": [1.04, 4.7, 5.69], "O104": [5.17, 2.33, 7.4], "O107": [4.67, 4.58, 8.99], "Sb110": [6.55, 3.97, 3.08]}}, {"charge": "0", "unpaired_electrons": 0, "carriers": "on or beside the defect", "lowest_of_the_charges_tried_at_fermi_levels": "above 1.97 eV and below 4.98 eV", "formation_energy_in_r2scan_ev": 5.41, "bonds_of_the_added_Sb": "O at 1.90, O at 2.06, O at 2.07 Å", "unpaired_electrons_tried_in_either_method": [0, 2], "starts": {"HSE06": 1, "r²SCAN": 19}, "largest_force_ev_per_angstrom": 0.016, "relaxed_positions_of_atoms_that_moved_over_0.15_angstrom": {"Al6": [3.35, 7.88, 3.87], "Al8": [9.91, 8.37, 10.12], "Al9": [7.98, 2.01, 9.75], "Al12": [0.67, 6.36, 5.11], "Al13": [3.63, 5.39, 4.54], "Al14": [5.2, 5.22, -0.02], "Al15": [1.65, 4.7, 7.44], "Al16": [7.39, 4.49, 5.71], "Al21": [5.91, 7.13, 2.7], "Al25": [4.78, 2.2, 0.56], "Al26": [2.52, 7.51, 8.71], "Al28": [6.02, 8.4, 6.45], "Al29": [8.48, 1.51, 2.65], "Al30": [10.53, 3.67, 4.76], "Al32": [5.64, 10.3, 9.77], "Al34": [4.5, 8.09, 0.79], "Al36": [9.45, 3.31, 7.53], "Al37": [4.87, 5.66, 7.6], "Al40": [6.94, 7.59, 9.26], "Al43": [6.17, 3.31, 8.33], "O44": [9.91, 6.26, 4.04], "O45": [7.94, 2.87, 8.19], "O46": [0.74, 10.14, 5.87], "O49": [7.41, 5.83, 4.71], "O51": [5.5, 8.81, 2.22], "O53": [2.31, 6.66, 4.56], "O56": [6.3, 3.36, 4.84], "O58": [9.04, 3.79, 5.85], "O63": [4.85, 7.22, 6.82], "O68": [5.84, 6.29, 9.15], "O69": [4.69, 6.73, 3.92], "O70": [0.7, 4.19, 2.88], "O72": [6.42, 4.66, 7.15], "O75": [10.41, 1.85, 7.17], "O76": [5.35, 6.5, 11.83], "O79": [3.67, 1.88, 10.01], "O80": [7.62, 6.88, 2.41], "O85": [10.22, 7.25, 6.51], "O86": [6.88, 4.81, 0.48], "O87": [4.05, 4.62, 6.05], "O88": [6.04, 8.72, 10.26], "O91": [7.09, 8.37, 5.05], "O92": [0.65, 2.01, 4.41], "O96": [8.15, 3.2, 2.86], "O97": [6.34, 2.55, 9.99], "O99": [7.18, 8.54, 7.82], "O100": [10.41, 4.41, 8.59], "O101": [8.45, 7.31, 10.21], "O102": [3.22, 7.64, -0.37], "O103": [1.09, 4.71, 5.73], "O104": [5.24, 2.2, 7.28], "O106": [1.08, 7.55, 9.77], "O107": [4.68, 4.28, 8.89], "Sb110": [6.45, 4.04, 2.89]}}, {"charge": "−1", "unpaired_electrons": 1, "carriers": "on or beside the defect", "lowest_of_the_charges_tried_at_fermi_levels": "above 4.98 eV", "formation_energy_in_r2scan_ev": 9.45, "correction_included_in_hse06_ev": 0.04, "bonds_of_the_added_Sb": "O at 2.10, O at 2.10, O at 2.23 Å", "atoms_with_most_spin": [{"atom": "Sb110", "spin": 0.51}, {"atom": "O96", "spin": 0.11, "from_the_added_atom_angstrom": 2.2, "bonds": "Al at 1.78, Al at 1.82, Sb at 2.23 Å"}], "unpaired_electrons_tried_in_either_method": [1], "starts": {"HSE06": 1, "r²SCAN": 27}, "largest_force_ev_per_angstrom": 0.022, "relaxed_positions_of_atoms_that_moved_over_0.15_angstrom": {"Al6": [3.33, 7.87, 3.86], "Al8": [9.91, 8.39, 10.1], "Al9": [7.98, 2.06, 9.79], "Al12": [0.63, 6.3, 5.09], "Al13": [3.58, 5.38, 4.52], "Al14": [5.2, 5.22, -0.06], "Al15": [1.65, 4.7, 7.41], "Al16": [7.33, 4.53, 5.67], "Al21": [5.92, 7.06, 2.72], "Al25": [4.75, 2.18, 0.56], "Al26": [2.53, 7.52, 8.71], "Al28": [6.01, 8.41, 6.45], "Al29": [8.56, 1.59, 2.74], "Al30": [10.13, 3.67, 4.46], "Al32": [5.63, 10.28, 9.77], "Al34": [4.54, 8.08, 0.82], "Al36": [9.45, 3.37, 7.52], "Al37": [4.82, 5.66, 7.58], "Al40": [6.93, 7.58, 9.25], "Al43": [6.17, 3.31, 8.33], "O44": [9.87, 6.16, 4.01], "O45": [7.95, 2.92, 8.24], "O49": [7.34, 5.9, 4.71], "O50": [5.23, 2.39, 2.27], "O53": [2.27, 6.65, 4.52], "O56": [6.3, 3.36, 4.79], "O58": [8.97, 3.9, 5.92], "O63": [4.82, 7.23, 6.79], "O67": [7.47, 0.74, 1.71], "O68": [5.77, 6.33, 9.11], "O69": [4.65, 6.72, 3.91], "O70": [0.8, 4.24, 2.81], "O72": [6.37, 4.65, 7.12], "O75": [10.38, 1.88, 7.19], "O76": [5.37, 6.48, 11.82], "O79": [3.66, 1.86, 10.01], "O80": [7.64, 6.86, 2.38], "O85": [10.15, 7.34, 6.36], "O86": [6.91, 4.87, 0.28], "O87": [4.01, 4.61, 6.03], "O88": [6.06, 8.71, 10.27], "O92": [0.57, 2.07, 4.39], "O96": [8.71, 3.23, 3.4], "O97": [6.31, 2.53, 9.99], "O99": [7.17, 8.54, 7.82], "O100": [10.42, 4.43, 8.61], "O101": [8.46, 7.33, 10.18], "O102": [3.24, 7.69, -0.38], "O103": [1.03, 4.72, 5.76], "O106": [1.09, 7.59, 9.78], "O107": [4.68, 4.27, 8.87], "Sb110": [6.66, 3.84, 2.78]}}]}